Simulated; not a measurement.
{"material": "amorphous SiO₂/largely crystalline HfO₂ with an oxide layer of 75% Pr and 25% Zr", "family": "dipole layers between amorphous silica and largely crystalline hafnia", "design": {"dopant": "Zr", "codopant": "Pr", "share": 75}, "added_cations_1e14_per_cm2": {"Pr": 5.44, "Zr": 1.81}, "method": "Learned potentials made this structure. NEP89 quenched the two films, and PET-MAD relaxed them, and then, with every mass set to 25 u, melted the middle of the stack at 5000 K, held it at 3200 K for 4.5 ps, cooled it to 1400 K in 9 ps and then to 100 K, and relaxed it. r²SCAN in our DFT code at 500 eV (PAW, Γ point, dipole correction) then relaxed it for up to 12 steps, towards 0.12 eV/Å. Atoms tagged 0 stayed where the potentials put them, and those tagged 2 moved as one body. The undoped stacks' and crystalline oxides' values were calculated beforehand in our DFT code, with the same PAW files. A threshold shift is the vacuum step of a blank, which is the same stack with a layer of HfO₂, less this stack's. The learned potential is poor for open 4f shells, so it melted La in place of Pr, and only the DFT relaxation tells the two apart. There Pr is trivalent, with its 4f electrons held in the core, so their levels are left out of the gap.", "check_against_measurements": "This method missed its check: for six elements, differences between mean shifts were 0.32 V off, where 0.25 was allowed and predicting no change gives 0.44. That supports a large change's direction, and not its size. The other quantities are unchecked. No measured shift was compared for Pr. No measured shift was compared for Zr.", "limits": "There is no silicon channel, gate metal or fixed charge, and the layer was put at the interface by hand. The potentials have no explicit long-range electrostatics. PET-MAD's energies favour large dipoles more than r²SCAN's do, so it probably exaggerates differences between layers. The slab's free faces can set its gap. The melt's height is fixed by an assumed volume for each oxide, which the added thickness mostly repeats.", "note": "This is one small glass. Its step scatters from glass to glass by 0.6 to 1.2 V, depending on the layer, so only the mean of many is a prediction. A state's shares are as our DFT code divides it among the atoms, and another division would give other shares.", "caution": "Some of these results are doubtful; see the notes after them.", "zero_of_the_shifts": "The blank only adds HfO₂ to HfO₂, which should shift nothing, yet its vacuum step lies 0.26 ± 0.05 V from that of the stack with no layer, for an unknown cause. So the zero of these shifts is unsure by about that much, and those from the blank were mostly more negative than the measured ones.", "threshold_shift_of_all_cells_V": {"mean": -0.411, "standard_error": 0.062, "cells": 128, "mean_from_the_stack_with_no_layer": -0.146}, "r2SCAN": {"vacuum_step_hafnia_less_silica_eV": -0.342, "slab_gap_eV": 3.285, "highest_filled_state_shares": {"O": 0.94, "Si": 0.0, "Hf": 0.05, "Pr": 0.0, "Zr": 0.0}, "lowest_empty_state_shares": {"O": 0.57, "Si": 0.42, "Hf": 0.0, "Pr": 0.02, "Zr": 0.0}, "threshold_shift_V": -2.043, "largest_force_left_eV_per_angstrom": 0.03, "dopants": {"Pr": {"effective_coordination_number": 5.79, "oxygen_bond_angstrom": 2.457, "share_of_its_oxygens_on_Si": 0.48, "share_of_its_oxygens_on_Hf": 0.52}, "Zr": {"effective_coordination_number": 5.04, "oxygen_bond_angstrom": 2.066, "share_of_its_oxygens_on_Si": 0.18, "share_of_its_oxygens_on_Hf": 0.64}}, "Si_O_Si_bridges": 38, "oxygens_on_one_Si": 19, "O_O_bonds": 0}, "structure_from_the_learned_potentials": {"cell_angstrom": [10.5, 10.5, 30.0], "elements": "O Si Si Si O O O Si O O O Si Si O Si O Si Si Si O Si O O Si O O O Si Si O O O O O Si O O Si O O Si O O O O Si O O Si O O O O Si O Si O O O Si Si O O Si O O O O O O O O Hf O O Hf O O O O Hf O O Hf Hf O Hf O O O Hf O Hf O O O O O Hf O Hf O O O Hf O O Hf O O Hf Hf O O Hf O O O O Hf Hf O O O O Hf O Hf O O Hf O O O Hf O O O Hf O Hf O O Hf O O O Pr Pr Pr O Pr Zr O O O Zr O Pr O O O Pr O O", "tags": "111000111110010001101110010110011100010110000011001010110000011100100001212122111212211222111112212121112212111121222211221111222212112222221121111111111111111111111", "positions_angstrom": [[5.635, 4.022, 12.092], [4.169, 4.458, 11.658], [6.441, 7.336, 9.42], [1.159, 3.825, 6.252], [6.919, 7.622, 6.268], [6.469, 1.469, 6.49], [10.355, 4.269, 10.249], [10.168, 3.108, 11.364], [9.634, 7.626, 18.359], [7.095, 0.432, 11.283], [1.988, 7.812, 12.804], [8.874, 3.632, 6.578], [10.361, 4.846, 8.753], [2.07, 8.206, 15.366], [3.841, 4.795, 6.056], [1.033, 4.197, 7.839], [7.846, 0.888, 7.167], [8.247, 0.965, 10.316], [3.31, 10.032, 10.477], [4.77, 3.497, 5.657], [0.992, 1.174, 19.275], [9.755, 0.404, 10.486], [10.068, 3.533, 12.921], [8.081, 8.376, 7.152], [1.217, 0.791, 8.489], [8.652, 2.483, 10.945], [1.856, 8.238, 7.67], [1.037, 7.894, 14.161], [0.547, 10.405, 9.686], [8.982, 2.022, 6.871], [10.392, 9.069, 9.122], [6.377, 3.533, 19.27], [3.972, 8.796, 11.323], [6.451, 6.361, 16.065], [2.26, 1.358, 7.386], [3.602, 4.779, 7.655], [3.718, 9.927, 8.88], [9.128, 9.755, 14.848], [2.317, 4.683, 5.464], [4.801, 3.701, 15.038], [5.351, 8.808, 18.103], [7.567, 8.204, 8.711], [1.594, 2.268, 6.238], [10.159, 4.002, 5.626], [4.715, 6.122, 5.734], [6.066, 3.047, 6.54], [3.744, 6.028, 11.912], [3.613, 1.074, 10.938], [0.318, 7.854, 8.145], [0.245, 6.421, 8.919], [1.713, 9.906, 10.671], [8.157, 9.908, 6.611], [2.539, 3.682, 18.557], [4.162, 3.597, 8.598], [1.024, 2.145, 11.313], [3.556, 7.578, 12.449], [7.372, 3.883, 6.016], [3.384, 2.216, 8.199], [7.768, 0.681, 8.752], [3.17, 9.232, 7.503], [5.41, 7.195, 6.744], [4.0, 4.145, 10.064], [6.363, 7.33, 10.942], [2.568, 1.896, 11.935], [5.585, 6.609, 8.259], [2.811, 0.039, 6.61], [1.629, 1.876, 20.642], [9.612, 7.793, 7.025], [8.996, 4.578, 7.9], [4.389, 8.449, 6.812], [5.712, 3.369, 8.112], [4.553, 7.874, 13.69], [4.206, 10.499, 24.108], [4.335, 1.818, 20.167], [5.678, 0.0, 22.723], [3.102, 3.576, 20.412], [2.914, 8.757, 24.48], [8.199, 6.999, 22.528], [4.727, 7.337, 18.658], [7.389, 1.704, 20.905], [9.051, 1.926, 17.321], [8.202, 3.5, 22.529], [7.216, 2.684, 16.796], [4.206, 3.5, 24.11], [6.79, 5.253, 23.014], [1.768, 8.721, 20.927], [5.857, 1.672, 18.583], [5.674, 7.001, 22.72], [0.107, 1.75, 24.531], [0.107, 8.751, 24.533], [6.404, 4.33, 15.914], [6.955, 5.39, 20.922], [5.719, 5.471, 19.062], [9.213, 5.642, 16.484], [9.503, 5.333, 20.372], [2.953, 0.001, 22.522], [5.354, 8.749, 24.536], [2.049, 10.408, 18.968], [9.458, 3.5, 24.111], [8.212, 8.484, 15.201], [1.54, 5.254, 23.008], [4.579, 1.729, 17.109], [7.707, 4.313, 14.33], [9.932, 3.099, 15.749], [1.544, 1.752, 23.007], [0.422, 7.003, 22.718], [9.578, 0.262, 16.065], [6.794, 1.75, 23.016], [4.273, 5.281, 20.421], [6.919, 8.717, 17.839], [3.119, 7.04, 20.413], [8.416, 7.003, 20.368], [5.678, 3.501, 22.723], [4.886, 4.724, 17.409], [1.542, 8.752, 23.006], [0.427, 0.002, 22.717], [0.105, 5.252, 24.533], [5.352, 5.251, 24.536], [7.471, 6.288, 18.664], [8.093, 3.708, 20.404], [9.456, 7.001, 24.11], [8.204, 10.494, 22.53], [9.607, 8.632, 20.703], [2.186, 5.093, 16.292], [9.164, 3.311, 18.804], [8.234, 10.351, 20.401], [2.951, 3.502, 22.526], [9.461, 10.498, 24.109], [8.165, 5.253, 24.484], [8.167, 1.752, 24.485], [3.534, 10.364, 20.45], [2.911, 5.256, 24.479], [1.821, 7.192, 18.844], [4.256, 8.627, 20.846], [6.792, 8.751, 23.013], [2.947, 7.01, 22.524], [0.426, 3.503, 22.718], [2.915, 1.753, 24.479], [4.203, 7.002, 24.108], [5.355, 1.75, 24.536], [0.548, 8.752, 19.316], [7.728, 0.75, 18.539], [8.165, 8.75, 24.486], [8.035, 7.308, 16.913], [5.522, 0.486, 13.765], [1.813, 5.196, 20.858], [3.086, 3.392, 12.304], [0.455, 1.54, 14.337], [6.759, 2.36, 13.022], [3.802, 0.22, 15.27], [4.54, 8.994, 16.705], [3.802, 6.823, 16.024], [3.263, 3.428, 16.579], [0.047, 9.251, 14.127], [10.167, 0.264, 19.632], [0.132, 6.546, 14.188], [9.614, 4.83, 14.722], [2.408, 0.948, 13.214], [0.453, 5.099, 18.372], [2.274, 1.957, 15.637], [5.081, 10.174, 18.994], [8.41, 0.196, 13.74], [6.55, 9.204, 12.927], [7.104, 8.761, 20.827], [0.594, 1.955, 17.961]]}, "structure_after_r2SCAN": {"cell_angstrom": [10.5, 10.5, 30.0], "elements": "O Si Si Si O O O Si O O O Si Si O Si O Si Si Si O Si O O Si O O O Si Si O O O O O Si O O Si O O Si O O O O Si O O Si O O O O Si O Si O O O Si Si O O Si O O O O O O O O Hf O O Hf O O O O Hf O O Hf Hf O Hf O O O Hf O Hf O O O O O Hf O Hf O O O Hf O O Hf O O Hf Hf O O Hf O O O O Hf Hf O O O O Hf O Hf O O Hf O O O Hf O O O Hf O Hf O O Hf O O O Pr Pr Pr O Pr Zr O O O Zr O Pr O O O Pr O O", "tags": "111000111110010001101110010110011100010110000011001010110000011100100001212122111212211222111112212121112212111121222211221111222212112222221121111111111111111111111", "positions_angstrom": [[5.646, 4.021, 11.975], [4.166, 4.457, 11.633], [6.436, 7.345, 9.425], [1.159, 3.825, 6.252], [6.919, 7.622, 6.268], [6.469, 1.469, 6.49], [10.349, 4.28, 10.24], [10.17, 3.089, 11.311], [9.59, 7.724, 18.078], [7.068, 0.429, 11.256], [1.961, 7.816, 12.715], [8.874, 3.632, 6.578], [10.361, 4.846, 8.753], [1.962, 8.269, 15.271], [3.841, 4.795, 6.056], [1.033, 4.197, 7.839], [7.846, 0.888, 7.167], [8.237, 0.95, 10.313], [3.309, 10.043, 10.47], [4.77, 3.497, 5.657], [0.93, 1.282, 19.035], [9.744, 0.385, 10.489], [10.079, 3.507, 12.86], [8.081, 8.376, 7.152], [1.217, 0.791, 8.489], [8.654, 2.478, 10.893], [1.856, 8.238, 7.67], [0.972, 7.948, 14.044], [0.544, 10.405, 9.69], [8.982, 2.022, 6.871], [10.392, 9.069, 9.122], [6.323, 3.673, 19.004], [3.978, 8.809, 11.304], [6.401, 6.454, 15.833], [2.26, 1.358, 7.386], [3.602, 4.779, 7.655], [3.718, 9.927, 8.88], [9.088, 9.845, 14.683], [2.317, 4.683, 5.464], [4.781, 3.728, 14.844], [5.311, 8.941, 17.9], [7.567, 8.204, 8.711], [1.594, 2.268, 6.238], [10.159, 4.002, 5.626], [4.715, 6.122, 5.734], [6.066, 3.047, 6.54], [3.736, 6.032, 11.879], [3.612, 1.094, 10.893], [0.318, 7.854, 8.145], [0.245, 6.421, 8.919], [1.715, 9.899, 10.658], [8.157, 9.908, 6.611], [2.437, 3.827, 18.332], [4.162, 3.597, 8.598], [1.029, 2.141, 11.233], [3.533, 7.581, 12.401], [7.372, 3.883, 6.016], [3.384, 2.216, 8.199], [7.768, 0.681, 8.752], [3.17, 9.232, 7.503], [5.41, 7.195, 6.744], [3.938, 4.155, 10.043], [6.348, 7.404, 10.946], [2.567, 1.904, 11.893], [5.585, 6.609, 8.259], [2.811, 0.039, 6.61], [1.547, 1.991, 20.402], [9.612, 7.793, 7.025], [8.996, 4.578, 7.9], [4.389, 8.449, 6.812], [5.712, 3.369, 8.112], [4.518, 7.886, 13.649], [4.108, 10.617, 23.862], [4.261, 1.956, 19.954], [5.58, 0.118, 22.477], [3.016, 3.696, 20.176], [2.815, 8.875, 24.234], [8.1, 7.116, 22.282], [4.668, 7.47, 18.43], [7.271, 1.821, 20.654], [8.993, 1.997, 17.155], [8.103, 3.617, 22.284], [7.149, 2.755, 16.604], [4.108, 3.618, 23.864], [6.692, 5.37, 22.768], [1.677, 8.837, 20.672], [5.799, 1.787, 18.392], [5.575, 7.119, 22.474], [0.009, 1.867, 24.285], [0.008, 8.869, 24.287], [6.344, 4.406, 15.73], [6.865, 5.513, 20.678], [5.638, 5.598, 18.847], [9.121, 5.676, 16.334], [9.406, 5.46, 20.129], [2.854, 0.119, 22.276], [5.256, 8.866, 24.29], [1.991, 10.525, 18.724], [9.36, 3.617, 23.865], [8.082, 8.609, 14.933], [1.441, 5.372, 22.763], [4.493, 1.851, 16.949], [7.674, 4.34, 14.171], [9.837, 3.132, 15.591], [1.445, 1.87, 22.761], [0.324, 7.121, 22.472], [9.56, 0.27, 15.949], [6.695, 1.868, 22.77], [4.187, 5.395, 20.188], [6.872, 8.831, 17.584], [3.038, 7.159, 20.183], [8.334, 7.124, 20.138], [5.58, 3.619, 22.477], [4.797, 4.881, 17.177], [1.444, 8.87, 22.76], [0.329, 0.12, 22.471], [0.006, 5.369, 24.287], [5.253, 5.369, 24.29], [7.374, 6.44, 18.436], [8.01, 3.824, 20.167], [9.358, 7.118, 23.864], [8.106, 10.612, 22.284], [9.536, 8.744, 20.428], [2.107, 5.207, 16.035], [9.12, 3.385, 18.618], [8.165, 10.459, 20.166], [2.852, 3.62, 22.28], [9.362, 10.616, 23.863], [8.066, 5.37, 24.238], [8.069, 1.87, 24.239], [3.461, 10.484, 20.225], [2.812, 5.374, 24.234], [1.757, 7.291, 18.606], [4.17, 8.744, 20.621], [6.693, 8.868, 22.767], [2.848, 7.128, 22.278], [0.327, 3.62, 22.472], [2.816, 1.871, 24.233], [4.105, 7.12, 23.862], [5.256, 1.868, 24.29], [0.483, 8.864, 19.044], [7.647, 0.83, 18.326], [8.066, 8.868, 24.24], [7.974, 7.392, 16.691], [5.504, 0.536, 13.709], [1.715, 5.309, 20.61], [3.076, 3.394, 12.282], [0.385, 1.57, 14.215], [6.77, 2.346, 12.976], [3.75, 0.377, 15.163], [4.47, 9.136, 16.527], [3.776, 6.953, 15.906], [3.179, 3.568, 16.364], [-0.011, 9.313, 13.958], [10.097, 0.385, 19.392], [0.012, 6.635, 14.038], [9.568, 4.871, 14.584], [2.378, 0.927, 13.14], [0.392, 5.234, 18.176], [2.195, 2.101, 15.474], [5.044, 10.29, 18.807], [8.44, 0.378, 13.619], [6.51, 9.212, 12.914], [7.025, 8.879, 20.579], [0.543, 2.057, 17.721]]}, "notes_on_the_results": {"known_limit": "Where our DFT code holds a lanthanide's 4f shell in the core, it uses pslibrary's PAW files with an added f projector. That projector was set by agreement with VASP, so a repeat in VASP isn't wholly independent. "}, "run_times": ["melt and quench of 2 cells with the learned potential PET-MAD, 64 runs (165 atoms): 2,134 to 5,197 s each on 4 vCPUs (AMD EPYC, Intel Xeon).", "r²SCAN relaxation in our DFT code, 128 runs (165 atoms): 143 to 984 s each on 16 vCPUs (AMD EPYC, Intel Xeon).", "HSE06 single point in our DFT code, 4 runs (165 atoms): 661 to 1,002 s each on 16 vCPUs (AMD EPYC, Intel Xeon)."]}